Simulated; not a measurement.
{"formula": "Ba2Ag2CoO2Se2", "space_group": "I4/mmm", "property": "vacancy", "of": {"defect": "Ag vacancy", "charge": 0}, "method": {"name": "r²SCAN supercell, relaxed in a fixed cell", "program": "dft", "known_error": "In 25 pure metals the vacancy's energy was 0.3 eV from the measured one on average and up to 1.1 eV off, and five vacancies other than O's in compounds with a gap were 0.2 to 1.1 eV too low; no alloy or metallic compound was checked, and of magnetic compounds only two oxides, whose O vacancies were 0.3 and 0.9 eV too high."}, "notes": ["It is in an antiferromagnetic supercell of 72 atoms that repeats every 11.9 Å.", "This functional tends to spread holes that may really be localised, with a distortion and a deep level, and no starting structure was made to localise a single one.", "Only the neutral defect was calculated, though in a crystal with a gap a charged one may cost less.", "The remaining notes are on the crystal's structure and ground state.", "r²SCAN can choose the wrong magnetic order, or give one to a crystal that really has none."], "caution": "Some of these results are doubtful; see the notes after them.", "structure": {"cell": {"a": 4.202, "c": 20.323}, "sites": [["Ag", "4d", 0, 0.5, 0.25], ["Ba", "4e", 0, 0, 0.4134], ["Co", "2a", 0, 0, 0], ["O", "4c", 0, 0.5, 0], ["Se", "4e", 0, 0, 0.1616]], "relaxed_in": "r²SCAN", "starting_structure": "a measured one from the Crystallography Open Database"}, "values": {"formation_energy_with_its_atom_put_in_its_element_eV": 0.62, "the_same_with_no_atom_moved_eV": 0.77, "element_as": "fcc Ag (space group Fm-3m)", "change_of_net_moment_muB": null}, "ground_state": {"method": "r²SCAN", "program": "dft", "energy_above_hull_meV_per_atom": 62, "magnetic_order": "antiferromagnetic"}, "notes_on_the_results": {"notes": ["Another defect let the crystal relax to a form that is 6 meV per atom lower, so the crystal is unstable at 0 K.", "Relaxing moves the nearest atoms: 4 Se by 0.02 Å outwards; 4 Ag by 0.18 Å inwards.", "It has no net moment in this cell, where both spins share an odd number of electrons equally, though a lone vacancy would have at least one unpaired. The crystal's gap in r²SCAN is 1.21 eV, and the vacancy leaves 1.0 holes in the valence band or near it. Electrons or holes crowd the band of so small a cell, and an estimate of that, 0.10 eV, has been taken off the energy.", "The vacancy is set against the supercell relaxed without it, which lies 0.05 eV under the undistorted crystal. A learned potential (PET-OMat) gave DFT its first guess, and found no other low minimum by pushing the atoms around this vacancy.", "The crystal lies above a mixture that has elemental Ag, so Ag's chemical potential in it may be above the element's, which would raise the energy by as much.", "The remaining notes are on the crystal's structure and ground state.", "Without a U, the gap in r²SCAN of a compound with moments on an open d shell can be several times too narrow."]}, "run_times": {"this_property": ["The learned potential PET-OMat, relaxations of a supercell with a vacancy (71 atoms, 1 defect position): 26 s on 16 vCPUs (Intel Xeon).", "r²SCAN relaxation in a fixed cell, 2 runs (6 k-points, spin-polarised): 3.2 min (72 atoms, 5 steps) and 6.7 min (71 atoms, 6 steps) on 16 vCPUs.", "r²SCAN single point, 4 runs (spin-polarised): from 3.0 min (71 atoms, 6 k-points) to 10 min (72 atoms, 15 k-points) on 16 vCPUs (Intel Xeon), summing to 29 min.", "r²SCAN single point, 2 runs (18 atoms, spin-polarised): 91 s (60 k-points) and 2.4 min (24 k-points) on 4 vCPUs (Intel Xeon).", "Together these used 11 vCPU-hours.", "Its runs, timed or not, include those on the perfect crystal, but not any shared ones behind its element's energy."]}}